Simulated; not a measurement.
{"subject": "A step of wet etching: the Ga–As bond of Ga(OH)₂(H₂O)–AsH₂, attacked in water by OH⁻, with 3 further water molecules", "context": "The cluster is a free molecule that stands for one site of GaAs, with no lattice to hold it. A metal starts with at most four neighbours here, fewer than it has in many solids, and so may react far more easily than its film. Its levels include its uptake of water, which is taken to be fast, so they aren't like for like with a nonmetal's. It can take up only the case's own few waters, which it shares with any second metal, so it may still have too few. The etchant is met in TMAH, KOH and ammonia baths. Clusters and etchants are crossed systematically, so this needn't be a workable etch, and one step's rate isn't a film's etch rate.", "cluster_smiles": "[OH][Ga:1]([OH])(<-[OH2])[AsH2:2]", "etchant_smiles": "[OH-:3]", "numbered_atoms": "1 is the centre, 2 leaves it, and 3 or an atom like it attacks. Protons on N, O, S and halogens are free to move, so the names are of the starting forms.", "total_charge": -1, "method": {"search": "A learned potential (OrbMol-v2), with a correction for the solvent that we fitted to DFT, searched at random for the complexes, intermediates and saddles, with protons passing directly or by way of the other molecules. It kept only paths on which the named etchant breaks the named bond, though a water may bind the centre too, and which leave the cluster's other bonds whole. So an attack by another of the molecules, on another bond or on a capping group may be faster. Most of that search ran on a quicker network that we taught to copy the potential, which then refined the lowest. A second search tried more of the waters on each metal, and other ways of sharing them and their protons, at the minima and saddles of the likelier paths, and a third did so again at those that then seemed to decide the barrier. DFT converged those that seemed clearly lower, and ωB97M-V chose among them. B3LYP-D4 binds each of a metal's ligands about 10 kJ/mol more weakly than ωB97M-V. That, and its liking for H₃O⁺, were then allowed for in choosing those forms, the paths and the side wells. All structures are closed shells, so no path by way of radicals, or of the solid's own electrons and holes, was searched.", "structures_and_vibrations": "B3LYP-D4 in PySCF, in a C-PCM continuum of water with SMD's radii (but at least 2 Å for metals), then converged the lowest candidates, followed each saddle downhill to both its ends by relaxations in short steps, and gave the vibrations, by differences of its forces. Its basis is def2-SVP on H to F, and def2-TZVP on heavier atoms without the main groups' f functions, with diffuse functions on N, chalcogens and halogens. Every structure, vibration and energy here is from DFT or beyond. ", "energies": "Final energies are single points by PySCF, in the def2-TZVPD basis with density fitting, in SMD's continuum of water at 25 °C, with SMD18's radii for Br and I and at least 2 Å for each metal. Elements past Kr have def2's scalar-relativistic core potentials, and there is no other relativity, no spin–orbit coupling and no counterpoise correction. The second continuum is C-PCM, with 1.2 times the van der Waals radii (1.32 Å for H, and at least 2.4 Å for metals) and no surface tensions. The values in a vacuum are on the same structures. There most ions with two or more negative charges don't bind their last electrons, which only the basis holds in. CCSD(T) is a composite estimate of its basis limit in a vacuum, with ωB97M-V's solvation energy added: Hartree–Fock in quadruple zeta, MP2's correlation extrapolated from triple and quadruple zeta (both by PySCF), and Psi4's DLPNO-CCSD(T) less its local MP2 in triple zeta, with its normal cut-offs, but for a tight one on pairs and looser ones on triples. The bases are jun-cc-pV(n+d)Z for H, B to F and Al to Cl, cc-pwCVnZ for the d block, and aug-cc-pwCVnZ less its highest diffuse shell for the heavier p block, with core potentials from Cu on. The d block's outer cores and the heavier p block's d shells are correlated, and other cores are frozen. On 14 small reactions of ours, the local approximation was 0.014 eV (0.6% of their mean size) from canonical CCSD(T) on average, and at most 0.04 eV (3%), and bound every complex a little too weakly.", "charges_and_bond_orders": "Charges, Wiberg's bond orders (both in intrinsic atomic orbitals) and frontier levels are ωB97M-V's in SMD. Atoms are numbered by their lines in that point's own structure, and angles are in degrees.", "free_energies": "A free energy adds to each method's energy the zero-point and thermal terms of a rigid rotor and harmonic oscillator, with Grimme's free-rotor entropy for soft modes, at 1 mol/L. Each state is the lowest arrangement that was found for it, with no symmetry number or entropy of conformers, so values are for one bond. Changes of conformer and of hydrogen bonds, the moves of protons away from an intermediate's centre or within the reactants' and products' complexes, and a metal's uptake of water are all taken to be fast.", "barriers_and_rates": "The barrier is the largest rise in free energy along the path, from the separate reactants, their complex, or any intermediate that is reached before that rise's top. B3LYP-D4, with estimated thermal terms, judges which minima off the path are so reached. But where such a minimum seemed deep enough to raise the barrier, and its way in lay within about 30 kJ/mol of that top, ωB97M-V at 25 °C settles it for all methods. Every method's barrier is along the path that is lowest by ωB97M-V, which needn't be its own lowest. Rates are Eyring's, with no tunnelling or recrossing. The continuum is that of pure water at 25 °C at every temperature, which is a rough stand-in for a hot or concentrated bath, and its own entropy is counted in the energy. Bringing molecules together costs a gas's entropy here, so a barrier from the separate reactants probably grows too fast with temperature, by roughly 15 kJ/mol in 100 K, and these rates give no reliable activation energy."}, "known_errors": "These calculations missed their check against measurements, in every method. On 31 measured rates of molecules in water, ωB97M-V's barriers are 13 kJ/mol (17%) off on average, which is over a hundredfold in rate. It orders 49 of 53 clearly different pairs of molecules' rates rightly, but its differences are about as far off as the measured ones are large. Against 19 etch rates of Si, Ge and their compounds, each taken as one site's barrier, it's 27 kJ/mol (30%) off, and orders only 16 of 21 clear pairs rightly, so it doesn't predict selectivities. Its 22 activation energies are 30 kJ/mol (51%) too low on average. No molecule tested an oxidation, fluoride's attack on Si, or any bond of Si or Ge but Si–O, and nothing tested HfO₂, ZrO₂, a low-k film or any III–V compound but AlN. For metals, ωB97M-V's barriers are 15 kJ/mol (29%) too low on average for eight exchanges on dissolved Al and Ga. Against nine etch rates of metals' oxides they are 44 (54%) too low, and order only 8 of 14 clear pairs rightly. Water's own path also runs in such a bath, so a barrier above water's doesn't mean that this etchant slows the step. In our own tests, three new searches in place of the one, with an earlier and less thorough way of following them up, moved 102 barriers by 4 kJ/mol (6%) on average, 13 of them by over 10, and by at most 26. Converging and vibrating the structures again in a triple-zeta basis on every atom moved 21 smaller cases' barriers by 1.2 kJ/mol (1.4%) on average, and by at most 4. The forces leave out the grid's response. Adding it, on a finer grid, moved 34 structures' free energies by 0.3 kJ/mol on average (0.4% of a typical barrier), and by at most 3.", "separate_reactants": {"about": "The zero of every level is the cluster alone at 1 mol/L, and the etchant together with its waters at 1 mol/L, each in the continuum. Its metal has taken up no more water there, so the other levels include any that it then binds.", "cluster": {"centre": "Ga2", "centre's_charge": 1.08, "centre's_neighbours": [{"atoms": "Ga2–As5", "group": "AsH₂, which leaves", "length_ang": 2.428, "bond_order": 0.95, "charge": -0.14}, {"atoms": "Ga2–O1", "group": "OH", "length_ang": 1.856, "bond_order": 0.68, "charge": -0.94, "hydrogen_bonds_accepted": 0, "angle_from_the_leaving_atom": 122}, {"atoms": "Ga2–O3", "group": "OH₂", "length_ang": 2.097, "bond_order": 0.33, "charge": -0.68, "hydrogen_bonds_accepted": 0, "angle_from_the_leaving_atom": 106}, {"atoms": "Ga2–O4", "group": "OH", "length_ang": 1.854, "bond_order": 0.68, "charge": -0.94, "hydrogen_bonds_accepted": 0, "angle_from_the_leaving_atom": 123}], "highest_filled_eV": -8.891, "lowest_empty_eV": 0.555}, "etchant_with_its_waters": {"molecules": "OH⁻ + 3 H₂O", "highest_filled_eV": -9.85}}, "mechanism": "hydrolysis, in which the metal's uptake of water isn't counted as a step of its own", "lowest_path_found": [{"point": "the reactants' complex", "molecules": "AsGaH₅O₃⁻ + 4 H₂O", "free_energy_at_25_C_kJ_per_mol": {"ωB97M-V": -46.2, "PBE0-D3(BJ)": -47.5, "r²SCAN-D4": -52.1, "LC-ωPBE-D3(BJ)": -41.9, "CCSD(T)": -46.2, "ωB97M-V in C-PCM": -67.4}, "energy_without_thermal_terms_by_ωB97M-V_kJ_per_mol": -129.9, "centre": "Ga2", "centre's_charge": 1.05, "centre's_neighbours": [{"atoms": "Ga2–As5", "group": "AsH₂, which leaves", "length_ang": 2.448, "bond_order": 0.92, "charge": -0.18}, {"atoms": "Ga2–O1", "group": "OH", "length_ang": 1.894, "bond_order": 0.6, "charge": -0.91, "hydrogen_bonds_accepted": 1, "angle_from_the_leaving_atom": 114}, {"atoms": "Ga2–O3", "group": "OH", "length_ang": 1.89, "bond_order": 0.61, "charge": -0.91, "hydrogen_bonds_accepted": 1, "angle_from_the_leaving_atom": 116}, {"atoms": "Ga2–O8", "group": "OH", "length_ang": 1.905, "bond_order": 0.57, "charge": -0.86, "hydrogen_bonds_accepted": 2, "angle_from_the_leaving_atom": 115}]}, {"point": "saddle 1", "what": "Between the two ends of its descents, Ga2–O8 forms and Ga2–As5 breaks.", "unstable_mode_per_cm": "74i", "that_mode_mostly_changes": ["Ga2–As5"], "free_energy_at_25_C_kJ_per_mol": {"ωB97M-V": 36.5, "PBE0-D3(BJ)": 34.8, "r²SCAN-D4": 28.8, "LC-ωPBE-D3(BJ)": 43.4, "CCSD(T)": 42.4, "ωB97M-V in C-PCM": 11.3}, "energy_without_thermal_terms_by_ωB97M-V_kJ_per_mol": -40.9, "centre": "Ga2", "centre's_charge": 1.27, "centre's_neighbours": [{"atoms": "Ga2–As5", "group": "AsH₂, which leaves", "length_ang": 3.377, "bond_order": 0.24, "charge": -0.62}, {"atoms": "Ga2–O1", "group": "OH", "length_ang": 1.862, "bond_order": 0.63, "charge": -0.89, "hydrogen_bonds_accepted": 1, "angle_from_the_leaving_atom": 80}, {"atoms": "Ga2–O3", "group": "OH", "length_ang": 1.847, "bond_order": 0.69, "charge": -0.94, "hydrogen_bonds_accepted": 0, "angle_from_the_leaving_atom": 79}, {"atoms": "Ga2–O4", "group": "OH", "length_ang": 1.875, "bond_order": 0.62, "charge": -0.89, "hydrogen_bonds_accepted": 1, "angle_from_the_leaving_atom": 173}, {"atoms": "Ga2–O8", "group": "OH₂", "length_ang": 1.986, "bond_order": 0.4, "charge": -0.71, "hydrogen_bonds_accepted": 0, "angle_from_the_leaving_atom": 74}]}, {"point": "intermediate 1", "what": "an intermediate with the bond broken, and no new group other than water on the metal", "molecules": "GaH₅O₄ + AsH₂⁻ + 3 H₂O", "free_energy_at_25_C_kJ_per_mol": {"ωB97M-V": 23.9, "PBE0-D3(BJ)": 21.0, "r²SCAN-D4": 13.7, "LC-ωPBE-D3(BJ)": 27.0, "CCSD(T)": 27.1, "ωB97M-V in C-PCM": 0.9}, "energy_without_thermal_terms_by_ωB97M-V_kJ_per_mol": -50.4, "centre": "Ga2", "centre's_charge": 1.36, "centre's_neighbours": [{"atoms": "Ga2–As5", "group": "AsH₂, which leaves", "length_ang": 4.068, "bond_order": 0.04, "charge": -0.65}, {"atoms": "Ga2–O1", "group": "OH", "length_ang": 1.856, "bond_order": 0.64, "charge": -0.9, "hydrogen_bonds_accepted": 1, "angle_from_the_leaving_atom": 81}, {"atoms": "Ga2–O3", "group": "OH", "length_ang": 1.839, "bond_order": 0.7, "charge": -0.94, "hydrogen_bonds_accepted": 0, "angle_from_the_leaving_atom": 80}, {"atoms": "Ga2–O4", "group": "OH", "length_ang": 1.849, "bond_order": 0.66, "charge": -0.89, "hydrogen_bonds_accepted": 1, "angle_from_the_leaving_atom": 157}, {"atoms": "Ga2–O8", "group": "OH₂", "length_ang": 1.95, "bond_order": 0.44, "charge": -0.73, "hydrogen_bonds_accepted": 0, "angle_from_the_leaving_atom": 51}]}, {"point": "saddle 2", "what": "Between the two ends of its descents, H12 moves from O4 to As5.", "unstable_mode_per_cm": "1152i", "that_mode_mostly_changes": ["O4–H12", "As5–H12"], "free_energy_at_25_C_kJ_per_mol": {"ωB97M-V": 25.5, "PBE0-D3(BJ)": 19.9, "r²SCAN-D4": 7.7, "LC-ωPBE-D3(BJ)": 26.6, "CCSD(T)": 28.1, "ωB97M-V in C-PCM": 2.3}, "energy_without_thermal_terms_by_ωB97M-V_kJ_per_mol": -38.6, "centre": "Ga2", "centre's_charge": 1.36, "centre's_neighbours": [{"atoms": "Ga2–As5", "group": "AsH₂, which leaves", "length_ang": 4.097, "bond_order": 0, "charge": -0.44}, {"atoms": "Ga2–O1", "group": "OH", "length_ang": 1.846, "bond_order": 0.69, "charge": -0.94, "hydrogen_bonds_accepted": 0, "angle_from_the_leaving_atom": 83}, {"atoms": "Ga2–O3", "group": "OH", "length_ang": 1.863, "bond_order": 0.62, "charge": -0.9, "hydrogen_bonds_accepted": 1, "angle_from_the_leaving_atom": 86}, {"atoms": "Ga2–O4", "group": "OH₂", "length_ang": 1.913, "bond_order": 0.5, "charge": -0.79, "hydrogen_bonds_accepted": 0, "angle_from_the_leaving_atom": 45}, {"atoms": "Ga2–O6", "group": "OH", "length_ang": 1.859, "bond_order": 0.64, "charge": -0.9, "hydrogen_bonds_accepted": 1, "angle_from_the_leaving_atom": 154}], "other_changing_bonds": [{"atoms": "O4–H12", "length_ang": 1.212, "bond_order": 0.42}, {"atoms": "As5–H12", "length_ang": 1.863, "bond_order": 0.49}]}, {"point": "the products' complex", "molecules": "GaH₄O₄⁻ + AsH₃ + 3 H₂O", "free_energy_at_25_C_kJ_per_mol": {"ωB97M-V": -50.0, "PBE0-D3(BJ)": -39.6, "r²SCAN-D4": -50.1, "LC-ωPBE-D3(BJ)": -47.3, "CCSD(T)": -49.8, "ωB97M-V in C-PCM": -53.3}, "energy_without_thermal_terms_by_ωB97M-V_kJ_per_mol": -115.9, "centre": "Ga2", "centre's_charge": 1.32, "centre's_neighbours": [{"atoms": "Ga2–As5", "group": "AsH₃, which leaves", "length_ang": 4.071, "bond_order": 0, "charge": 0.12}, {"atoms": "Ga2–O1", "group": "OH", "length_ang": 1.872, "bond_order": 0.61, "charge": -0.91, "hydrogen_bonds_accepted": 1}, {"atoms": "Ga2–O3", "group": "OH", "length_ang": 1.863, "bond_order": 0.64, "charge": -0.89, "hydrogen_bonds_accepted": 1}, {"atoms": "Ga2–O4", "group": "OH", "length_ang": 1.862, "bond_order": 0.66, "charge": -0.95, "hydrogen_bonds_accepted": 0}, {"atoms": "Ga2–O8", "group": "OH", "length_ang": 1.874, "bond_order": 0.6, "charge": -0.91, "hydrogen_bonds_accepted": 1}]}], "barrier": {"at_25_C_kJ_per_mol": {"ωB97M-V": 82.7, "PBE0-D3(BJ)": 82.3, "r²SCAN-D4": 80.9, "LC-ωPBE-D3(BJ)": 85.3, "CCSD(T)": 88.5, "ωB97M-V in C-PCM": 78.7}, "range_over_the_methods_kJ_per_mol": 9.8, "that_range_as_percent_of_ωB97M-V's_barrier": 12, "by_ωB97M-V_it_runs": "from the reactants' complex to saddle 1", "its_parts_by_ωB97M-V_kJ_per_mol": {"energy_in_a_vacuum": 76.8, "the_continuum": 12.2, "zero_point_energy": -5.4, "thermal_enthalpy": -0.8, "minus_T_times_entropy": -0.1}, "the_same_rise_by_the_structures'_B3LYP-D4_kJ_per_mol": 100.6}, "rates": [{"celsius": 25, "barrier_by_ωB97M-V_kJ_per_mol": 82.7, "log10_of_the_rate_per_second_with_1_mol_per_L_of_etchant": {"ωB97M-V": -1.7, "PBE0-D3(BJ)": -1.6, "r²SCAN-D4": -1.4, "LC-ωPBE-D3(BJ)": -2.2, "CCSD(T)": -2.7, "ωB97M-V in C-PCM": -1.0}}, {"celsius": 80, "barrier_by_ωB97M-V_kJ_per_mol": 82.7, "log10_of_the_rate_per_second_with_1_mol_per_L_of_etchant": {"ωB97M-V": 0.6, "PBE0-D3(BJ)": 0.7, "r²SCAN-D4": 0.9, "LC-ωPBE-D3(BJ)": 0.2, "CCSD(T)": -0.2, "ωB97M-V in C-PCM": 1.2}}], "another_path": {"mechanism": "hydrolysis, in which the metal's uptake of water isn't counted as a step of its own", "points": ["the reactants' complex", {"point": "saddle 3", "what": "Between the two ends of its descents, H22 moves from O6 to As5.", "unstable_mode_per_cm": "188i", "that_mode_mostly_changes": ["O6–H22"], "free_energy_at_25_C_kJ_per_mol": {"ωB97M-V": 69.9, "PBE0-D3(BJ)": 64.2, "r²SCAN-D4": 58.5, "LC-ωPBE-D3(BJ)": 58.6, "CCSD(T)": 77.1, "ωB97M-V in C-PCM": 77.8}, "energy_without_thermal_terms_by_ωB97M-V_kJ_per_mol": -0.8, "centre": "Ga2", "centre's_charge": 1.16, "centre's_neighbours": [{"atoms": "Ga2–As5", "group": "AsH₃, which leaves", "length_ang": 2.464, "bond_order": 0.73, "charge": 0.28}, {"atoms": "Ga2–O1", "group": "OH", "length_ang": 1.866, "bond_order": 0.65, "charge": -0.91, "hydrogen_bonds_accepted": 1, "angle_from_the_leaving_atom": 105}, {"atoms": "Ga2–O3", "group": "OH", "length_ang": 1.855, "bond_order": 0.69, "charge": -0.94, "hydrogen_bonds_accepted": 0, "angle_from_the_leaving_atom": 116}, {"atoms": "Ga2–O4", "group": "OH", "length_ang": 1.876, "bond_order": 0.61, "charge": -0.88, "hydrogen_bonds_accepted": 2, "angle_from_the_leaving_atom": 103}], "other_changing_bonds": [{"atoms": "As5–H22", "length_ang": 1.555, "bond_order": 0.85}, {"atoms": "O6–H22", "length_ang": 1.71, "bond_order": 0.12}]}, {"point": "intermediate 2", "what": "an intermediate with the bond whole, and no new group other than water on the metal", "molecules": "AsGaH₆O₃ + OH⁻ + 3 H₂O", "free_energy_at_25_C_kJ_per_mol": {"ωB97M-V": 48.9, "PBE0-D3(BJ)": 45.8, "r²SCAN-D4": 39.4, "LC-ωPBE-D3(BJ)": 37.5, "CCSD(T)": 54.7, "ωB97M-V in C-PCM": 62.6}, "energy_without_thermal_terms_by_ωB97M-V_kJ_per_mol": -21.0, "centre": "Ga2", "centre's_charge": 1.19, "centre's_neighbours": [{"atoms": "Ga2–As5", "group": "AsH₃, which leaves", "length_ang": 2.524, "bond_order": 0.61, "charge": 0.36}, {"atoms": "Ga2–O1", "group": "OH", "length_ang": 1.849, "bond_order": 0.69, "charge": -0.94, "hydrogen_bonds_accepted": 0, "angle_from_the_leaving_atom": 108}, {"atoms": "Ga2–O3", "group": "OH", "length_ang": 1.833, "bond_order": 0.7, "charge": -0.94, "hydrogen_bonds_accepted": 1, "angle_from_the_leaving_atom": 108}, {"atoms": "Ga2–O4", "group": "OH", "length_ang": 1.864, "bond_order": 0.63, "charge": -0.91, "hydrogen_bonds_accepted": 1, "angle_from_the_leaving_atom": 105}], "imaginary_modes_counted_as_real_per_cm": ["74i"]}, {"point": "saddle 4", "what": "Between the two ends of its descents, Ga2–O8 forms, Ga2–As5 breaks and H17 moves from O8 to O7.", "unstable_mode_per_cm": "79i", "that_mode_mostly_changes": ["Ga2–O8"], "free_energy_at_25_C_kJ_per_mol": {"ωB97M-V": 56.3, "PBE0-D3(BJ)": 60.9, "r²SCAN-D4": 48.8, "LC-ωPBE-D3(BJ)": 51.6, "CCSD(T)": 67.6, "ωB97M-V in C-PCM": 63.1}, "energy_without_thermal_terms_by_ωB97M-V_kJ_per_mol": -14.7, "centre": "Ga2", "centre's_charge": 1.14, "centre's_neighbours": [{"atoms": "Ga2–As5", "group": "AsH₃, which leaves", "length_ang": 2.547, "bond_order": 0.62, "charge": 0.38}, {"atoms": "Ga2–O1", "group": "OH", "length_ang": 1.854, "bond_order": 0.69, "charge": -0.94, "hydrogen_bonds_accepted": 0, "angle_from_the_leaving_atom": 101}, {"atoms": "Ga2–O3", "group": "OH", "length_ang": 1.868, "bond_order": 0.62, "charge": -0.91, "hydrogen_bonds_accepted": 1, "angle_from_the_leaving_atom": 100}, {"atoms": "Ga2–O4", "group": "OH", "length_ang": 1.847, "bond_order": 0.68, "charge": -0.94, "hydrogen_bonds_accepted": 1, "angle_from_the_leaving_atom": 99}, {"atoms": "Ga2–O8", "group": "OH₂", "length_ang": 2.828, "bond_order": 0.11, "charge": -0.82, "hydrogen_bonds_accepted": 0, "angle_from_the_leaving_atom": 176}], "other_changing_bonds": [{"atoms": "O7–H17", "length_ang": 1.566, "bond_order": 0.19}, {"atoms": "O8–H17", "length_ang": 1.022, "bond_order": 0.67}]}, "the products' complex"], "barrier_at_25_C_kJ_per_mol": {"ωB97M-V": 116.2, "PBE0-D3(BJ)": 111.8, "r²SCAN-D4": 110.6, "LC-ωPBE-D3(BJ)": 100.5, "CCSD(T)": 123.3, "ωB97M-V in C-PCM": 145.2}}, "net_reaction": {"about": "That bond's reaction with the neutral reagent, between separate molecules in the continuum with no explicit water, each at 1 mol/L but for water, which is pure. Against eight measured equilibria, ωB97M-V's net reactions are 28 kJ/mol (109%) too favourable for the four in which HF replaces a borate's OH, and 6 (47%) off on average for the rest.", "smiles": "O + [OH][Ga]([OH])(<-[OH2])[AsH2] >> [AsH3] + [OH][Ga]([OH])([OH])<-[OH2]", "free_energy_at_25_C_kJ_per_mol": {"ωB97M-V": -3.9, "PBE0-D3(BJ)": 5.7, "r²SCAN-D4": -3.4, "LC-ωPBE-D3(BJ)": -3.9, "CCSD(T)": -2.5, "ωB97M-V in C-PCM": -4.3}, "energy_without_thermal_terms_by_ωB97M-V_kJ_per_mol": 14.1}, "starts_in_the_search": 27547, "series": ["Ga(OH)₂(H₂O) bound to an element of group V, in which what changes is the group that leaves", "M(OH)₂(H₂O)–AsH₂, in which what changes is the element M", "Ga(OH)₂(H₂O)–AsH₂ with each etchant"], "structures_ang": {"the separate cluster": ["O 1.204 1.830 0.206", "Ga 0.105 0.478 -0.433", "O -0.895 -0.061 1.330", "O -1.271 1.436 -1.225", "As 0.986 -1.588 -1.354", "H 2.050 1.479 0.519", "H -0.441 -0.756 1.840", "H -1.039 0.674 1.952", "H -1.886 0.853 -1.692", "H 1.527 -2.030 0.004", "H -0.340 -2.316 -1.146"], "the reactants' complex": ["O -1.641 -0.845 -0.998", "Ga 0.241 -1.039 -1.083", "O 0.766 0.551 -1.958", "O 1.834 1.817 1.137", "As 0.983 -3.122 -2.132", "O -2.280 1.223 0.612", "O -0.780 0.016 2.661", "O 0.887 -0.739 0.684", "O -0.224 2.687 -0.617", "H -2.070 -1.666 -0.716", "H 0.533 0.520 -2.897", "H 1.160 2.284 0.597", "H 1.589 0.870 1.001", "H 2.362 -3.066 -1.478", "H 0.407 -3.987 -1.012", "H -1.837 0.923 1.436", "H -0.268 0.641 3.195", "H -0.146 -0.296 1.958", "H 1.479 -1.456 0.956", "H -2.118 0.458 -0.006", "H -0.993 2.279 -0.154", "H 0.117 1.946 -1.185"], "saddle 1": ["O -0.295 0.827 1.633", "Ga -0.521 -0.893 0.956", "O -0.747 -2.414 1.980", "O -2.126 -0.727 0.002", "As 2.552 -1.217 2.319", "O 0.081 2.656 -0.308", "O -2.171 0.072 -2.536", "O 0.724 -1.178 -0.566", "O 0.454 0.758 -2.240", "H 0.556 0.826 2.103", "H 0.099 -2.561 2.436", "H -2.662 -1.530 0.079", "H -2.199 -0.220 -1.578", "H 2.703 0.304 2.456", "H 3.320 -1.218 0.987", "H 0.861 3.173 -0.056", "H -0.054 2.006 0.438", "H -2.779 0.824 -2.592", "H 1.619 -1.167 -0.159", "H 0.682 -0.417 -1.257", "H -0.488 0.576 -2.485", "H 0.389 1.522 -1.612"], "intermediate 1": ["O -1.187 0.719 1.144", "Ga -0.995 -0.962 0.379", "O -0.996 -2.392 1.536", "O -2.257 -1.063 -0.969", "As 2.718 -0.588 1.998", "O 0.851 1.210 -1.967", "O -1.798 0.988 -2.674", "O 0.742 -0.976 -0.508", "O 0.904 2.330 0.576", "H -1.292 0.657 2.105", "H -0.184 -2.377 2.068", "H -2.227 -1.908 -1.442", "H -2.362 1.722 -2.385", "H 3.530 -1.881 1.865", "H 1.678 -1.263 2.902", "H 0.124 1.763 0.828", "H 0.845 -0.180 -1.128", "H -2.023 0.234 -2.064", "H 1.471 -0.870 0.227", "H 0.890 1.770 -1.155", "H -0.096 1.236 -2.253", "H 1.665 1.830 0.918"], "saddle 2": ["O -0.908 3.017 0.261", "Ga -0.155 1.374 0.635", "O -1.360 0.073 1.207", "O 0.694 0.748 -0.960", "As -1.450 0.479 -3.148", "O 1.123 1.478 1.980", "O 2.123 -1.013 2.274", "O 1.551 -1.769 -0.333", "O -1.218 -2.125 -0.338", "H -1.373 2.999 -0.589", "H -2.264 0.420 1.242", "H -0.125 0.612 -1.844", "H 1.084 -0.157 -0.810", "H -1.511 -1.053 -3.175", "H -2.610 0.568 -2.152", "H 1.825 2.110 1.764", "H 3.071 -0.957 2.465", "H 1.813 -0.069 2.207", "H 0.607 -2.052 -0.302", "H 1.789 -1.580 0.607", "H -1.324 -1.321 0.242", "H -1.381 -1.782 -1.234"], "the products' complex": ["O -0.612 1.070 0.715", "Ga -0.837 -0.075 -0.749", "O -1.689 -1.558 -0.008", "O -1.934 0.662 -2.060", "As 1.088 3.221 -2.164", "O 0.727 -0.293 2.648", "O -0.975 -2.494 2.389", "O 0.805 -0.634 -1.459", "O 2.466 -1.259 0.638", "H -0.167 1.882 0.428", "H -1.838 -2.258 -0.659", "H -1.488 1.423 -2.462", "H 0.150 -1.089 2.696", "H 0.702 2.065 -3.081", "H -0.295 3.281 -1.525", "H 0.261 0.277 1.981", "H -1.767 -2.459 2.945", "H -1.274 -2.173 1.491", "H 1.634 2.293 -1.086", "H 1.213 0.103 -1.940", "H 1.897 -1.042 -0.142", "H 1.936 -0.939 1.402"], "saddle 3": ["O -2.361 -1.531 0.171", "Ga -1.726 0.165 -0.279", "O -3.153 1.163 -0.918", "O -0.846 1.014 1.144", "As 0.104 -0.235 -1.880", "O 2.789 0.350 -0.202", "O -0.023 -2.889 0.796", "O 1.307 2.541 0.174", "O 1.326 -0.646 1.747", "H -2.988 -1.496 0.910", "H -2.878 2.066 -1.139", "H -1.458 1.380 1.800", "H 0.552 -0.046 1.654", "H 0.024 -1.591 -2.516", "H 0.027 0.669 -3.075", "H 3.723 0.206 -0.414", "H -0.892 -2.471 0.586", "H 0.517 -2.134 1.134", "H 0.514 2.086 0.534", "H 1.949 1.792 0.011", "H 1.965 -0.320 1.038", "H 1.526 -0.071 -1.276"], "intermediate 2": ["O 3.174 1.018 0.792", "Ga 1.675 -0.046 0.593", "O 1.344 -0.236 -1.200", "O 1.743 -1.697 1.455", "As -0.291 1.155 1.625", "O -2.331 0.802 -1.863", "O -0.903 -2.530 0.911", "O 0.127 2.145 -1.939", "O -1.035 -1.384 -1.473", "H 3.419 1.112 1.725", "H 0.472 -0.722 -1.344", "H -2.801 0.981 -1.035", "H 1.911 -1.593 2.404", "H -0.243 2.654 1.613", "H -0.553 0.867 3.075", "H -1.851 -0.098 -1.711", "H -0.979 -2.122 -0.007", "H 0.014 -2.311 1.186", "H 0.662 1.351 -1.695", "H -0.792 1.790 -1.925", "H -1.631 0.880 1.010", "H -1.130 -2.016 -2.199"], "saddle 4": ["O 2.340 1.480 -0.846", "Ga 0.717 0.598 -0.681", "O -0.689 1.569 0.073", "O 0.711 -1.214 -0.325", "As -0.034 0.541 -3.114", "O -1.924 -1.870 -0.802", "O 0.224 -1.341 2.307", "O 1.727 0.724 1.957", "O -2.098 -0.301 1.575", "H 2.721 1.503 0.047", "H -0.349 2.239 0.684", "H -1.687 0.432 1.058", "H 0.583 -1.367 0.656", "H -1.480 0.852 -3.369", "H 0.639 1.484 -4.071", "H 0.115 -0.765 -3.840", "H 1.161 -0.091 2.199", "H 0.468 -2.062 2.904", "H 1.302 1.471 2.402", "H -2.211 -1.383 0.001", "H -1.291 -0.772 1.947", "H -0.946 -1.728 -0.766"]}, "run_times": ["search by a learned potential (OrbMol-v2) plus a model of solvation, 8 runs (11 to 22 atoms): 94 to 1,247 s each on 16 vCPUs (AMD EPYC).", "convergence of saddles, with the descents to their ends, by B3LYP-D4 in C-PCM water, in PySCF, 7 runs (22 atoms): 483 to 852 s each on 8 vCPUs (AMD EPYC, Intel Xeon).", "relaxation of the lowest candidates by B3LYP-D4 in C-PCM water, in PySCF, 7 runs (22 atoms): 78 to 470 s each on 8 vCPUs (AMD EPYC, Intel Xeon).", "vibrations by B3LYP-D4 in C-PCM water, in PySCF, 8 runs (22 atoms): 537 to 817 s each on 16 vCPUs (AMD EPYC, Intel Xeon).", "def2-TZVPD single points in PySCF, in four functionals in SMD water, and in ωB97M-V also in C-PCM and a vacuum, 14 runs (3 to 22 atoms): 18 to 733 s each on 4 vCPUs (AMD EPYC, Intel Xeon).", "relaxation of the lowest candidates by B3LYP-D4 in C-PCM water, in PySCF, 5 runs (3 to 11 atoms): 17 to 180 s each on 4 vCPUs (AMD EPYC).", "vibrations by B3LYP-D4 in C-PCM water, in PySCF, 5 runs (3 to 11 atoms): 7 to 272 s each on 4 vCPUs (AMD EPYC).", "search by a learned potential (OrbMol-v2) plus a model of solvation, 3 runs (3 to 10 atoms): 10 to 220 s each on 4 vCPUs (AMD EPYC)."]}